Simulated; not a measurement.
{"formula": "C6H9Cl3O3", "space_group": "P2_1", "property": "refractive index and optical absorption", "method": {"name": "r²SCAN+rVV10 by independent particles, moved to HSE06's gap, without excitons, local fields, phonons or spin–orbit coupling", "program": "dft", "known_error": "In our tests on three crystals of molecules or rare-gas atoms the refractive index was 6 to 9% too high, partly because their relaxed cells are denser than the measured ones."}, "notes": ["Local fields, which are strong in a molecule or a molecular ion, would lower the index most along its bonds, and can halve the birefringence, though they hardly changed a carbonate's.", "The onsets rest on HSE06's gap, which is too narrow in such crystals, and leave out excitons, which lower a real edge and so take back much of that error, or reverse it. In our two tests, that gap lay 0.3 and 0.4 eV above the measured edge of absorption.", "Coordinates of k are in the reciprocal axes of the conventional cell.", "The remaining notes are on the crystal's structure and ground state.", "In a crystal of molecules, the gap in r²SCAN+rVV10 was typically 35 to 45% narrower than by G₀W₀ in our tests."], "structure": {"cell": {"a": 8.525, "b": 5.595, "c": 10.719, "beta": 110.2}, "sites": [["C", "2a", 0.056, 0, 0.3875], ["C", "2a", 0.0867, 0.5473, 0.8615], ["C", "2a", 0.1051, 0.488, 0.73], ["C", "2a", 0.3164, 0.6048, 0.6437], ["C", "2a", 0.4386, 0.8012, 0.6356], ["C", "2a", 0.4333, 0.361, 0.2237], ["H", "2a", 0.0091, 0.4124, 0.8856], ["H", "2a", 0.0344, 0.9632, 0.4803], ["H", "2a", 0.0267, 0.7209, 0.8575], ["H", "2a", 0.1145, 0.1751, 0.3941], ["H", "2a", 0.1438, 0.8673, 0.3755], ["H", "2a", 0.1663, 0.3154, 0.734], ["H", "2a", 0.2083, 0.5494, 0.9406], ["H", "2a", 0.3697, 0.9673, 0.599], ["H", "2a", 0.4439, 0.3444, 0.4907], ["O", "2a", 0.2207, 0.67, 0.7113], ["O", "2a", 0.311, 0.412, 0.5908], ["O", "2a", 0.4807, 0.2137, 0.4466], ["Cl", "2a", 0.2701, 0.5399, 0.2442], ["Cl", "2a", 0.3438, 0.0929, 0.1401], ["Cl", "2a", 0.4721, 0.0222, 0.8742]], "relaxed_in": "r²SCAN+rVV10", "starting_structure": "a measured one from the Crystallography Open Database"}, "values": {"refractive_index_at_long_wavelengths": 1.61, "electronic_permittivity": 2.58, "refractive_index_at_589_nm": 1.62, "refractive_index_at_589_nm_by_polarisation": {"at 50° from c": 1.55, "along b": 1.65, "at 30° from a": 1.66}, "birefringence_at_long_wavelengths": 0.104, "birefringence_at_589_nm": 0.109, "abbe_number": 57, "onset_of_direct_absorption_at_1_per_μm_eV": 6.28, "onset_above_band_gap_eV": 0.05, "onset_of_direct_absorption_at_10_per_μm_eV": 7.04, "direct_absorption_at_589_nm_per_μm": 0, "efficiency_of_an_ideal_solar_cell_0.5_μm_thick_by_direct_absorption_percent": 0.0}, "ground_state": {"method": "r²SCAN+rVV10", "program": "dft", "energy_above_hull_meV_per_atom": 253, "magnetic_order": "none"}, "notes_on_the_results": {"notes": ["Every transition is moved up by 1.33 eV, which makes the least direct gap 6.28 eV, as in HSE06. The band gap in HSE06 is 6.23 eV, and without phonons nothing is absorbed between the two.", "The transition across r²SCAN+rVV10's least direct gap, at a point near k = (0.07, 0.42, −0.15), is weak: its Kane energy 2|p|²/m is 0.10 eV, as a mean over polarisations. That is summed over the 2 transitions within about 0.03 eV of the lowest. The first transition at that point whose mean Kane energy is 1 eV or more lies 1.48 eV higher.", "Some polarisation reaches 1 per μm at 6.28 eV, and at 6.40 eV all of them do, a spread of 0.12 eV. The first polarisation lies at 40° from c and the last at 34° from a, 76° apart.", "Up to 13 eV, the mean ε₂, smoothed by 0.1 eV, has 5 peaks, of which the lowest in energy and the most prominent are 0.24 at 6.5 eV, 1.9 at 7.8 eV, 3.4 at 11.3 eV and 4.4 at 12.6 eV."]}, "run_times": {"this_property": ["HSE06 single point with band energies (42 atoms, 12 k-points, bands at 9 k-points): 39 s on 16 vCPUs (AMD EPYC).", "r²SCAN+rVV10 single point with independent-particle optics (42 atoms, 36 k-points, 18-point k-mesh for the optics, 183 bands, k·p interpolation between the k-points): 20 s on 16 vCPUs (AMD EPYC).", "r²SCAN+rVV10 single point with independent-particle optics (42 atoms, 36 k-points, 1 k-point for the optics, 73 empty bands): 26 s on 16 vCPUs (AMD EPYC).", "Together these used 23 vCPU-minutes."]}}